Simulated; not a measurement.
{"formula": "NaCaInBr4", "space_group": "Imma", "property": "band gap", "method": {"name": "HSE06, without phonons or spin–orbit coupling, but for the values that name the coupling", "program": "dft", "known_error": "In our tests on 31 oxides and halides of Zn, Cd, Ga, In, Ge, Sn or Sb, HSE06's gap was nearly always narrower than the measured one, by 0.55 eV on average."}, "notes": ["HSE06's band edges were sought on its k-mesh, at points where the ground state's bands lie at or near their edges, and where its own levels pointed to a narrower gap. So a place that symmetry doesn't fix is usually taken from those bands, and is only rough.", "Coordinates of k are in the reciprocal axes of the conventional cell."], "values": {"band_gap_eV": 3.86, "gap_type": "indirect", "valence_top_at": "zone-boundary point k = (0.5, 0.5, 0.5)", "conduction_bottom_at": "near k = (0.11, 0, 0)", "least_direct_gap_eV": 4.04, "least_direct_gap_at": "near k = (0.19, 0.5, 0.48)", "band_gap_with_spin_orbit_eV": 3.81}, "structure": {"cell": {"a": 8.614, "b": 10.147, "c": 10.676}, "sites": [["Na", "4a", 0, 0, 0], ["Ca", "4c", 0.25, 0.25, 0.25], ["In", "4e", 0, 0.25, 0.6916], ["Br", "8h", 0, 0.0602, 0.2666], ["Br", "8i", 0.2151, 0.25, 0.9832]], "relaxed_in": "r²SCAN+rVV10", "starting_structure": "a calculated one from the Alexandria database"}, "ground_state": {"method": "r²SCAN+rVV10", "program": "dft", "energy_above_hull_meV_per_atom": 58, "band_gap_eV": 3.38, "magnetic_order": "none"}, "notes_on_the_results": {"notes": ["The gap with spin–orbit coupling is HSE06's, less the 0.05 eV that the coupling takes from the gap in r²SCAN on this structure."]}, "run_times": {"this_property": ["HSE06 single point with band energies (14 atoms, 16 k-points, bands at 7 k-points): 23 s on 16 vCPUs (Intel Xeon).", "r²SCAN single point, 2 runs (14 atoms): 11 s (3×3×3 k-mesh) and 21 s (96 k-points) on 4 vCPUs (Intel Xeon).", "r²SCAN single point with band energies, 3 runs (14 atoms, 3×3×3 k-mesh): from 10 s (bands at 45 k-points) to 17 s (bands at 56 k-points) on 16 vCPUs (Intel Xeon), summing to 38 s.", "r²SCAN+SOC single point with band energies (14 atoms, 3×3×3 k-mesh, with a search for the band edges over many further k-points): 20 s on 16 vCPUs (Intel Xeon).", "Together these used 24 vCPU-minutes.", "Of these, the runs added for a study of the band edges with spin–orbit coupling (methods run: r²SCAN, r²SCAN+SOC) used 18 vCPU-minutes.", "A calculation may also rest on runs that weren't added for it."]}}